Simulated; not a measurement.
{"material": "amorphous SiO₂/largely crystalline HfO₂ with an oxide layer of 75% Ta and 25% Pr", "family": "dipole layers between amorphous silica and largely crystalline hafnia", "design": {"dopant": "Pr", "codopant": "Ta", "share": 75}, "added_cations_1e14_per_cm2": {"Pr": 1.81, "Ta": 5.44}, "method": "Learned potentials made this structure. NEP89 quenched the two films, and PET-MAD relaxed them, and then, with every mass set to 25 u, melted the middle of the stack at 5000 K, held it at 3200 K for 4.5 ps, cooled it to 1400 K in 9 ps and then to 100 K, and relaxed it. r²SCAN in our DFT code at 500 eV (PAW, Γ point, dipole correction) then relaxed it for up to 12 steps, towards 0.12 eV/Å. Atoms tagged 0 stayed where the potentials put them, and those tagged 2 moved as one body. The undoped stacks' and crystalline oxides' values were calculated beforehand in our DFT code, with the same PAW files. A threshold shift is the vacuum step of a blank, which is the same stack with a layer of HfO₂, less this stack's. The learned potential is poor for open 4f shells, so it melted La in place of Pr, and only the DFT relaxation tells the two apart. There Pr is trivalent, with its 4f electrons held in the core, so their levels are left out of the gap.", "check_against_measurements": "This method missed its check: for six elements, differences between mean shifts were 0.32 V off, where 0.25 was allowed and predicting no change gives 0.44. That supports a large change's direction, and not its size. The other quantities are unchecked. No measured shift was compared for Pr.", "limits": "There is no silicon channel, gate metal or fixed charge, and the layer was put at the interface by hand. The potentials have no explicit long-range electrostatics. PET-MAD's energies favour large dipoles more than r²SCAN's do, so it probably exaggerates differences between layers. The slab's free faces can set its gap. The melt's height is fixed by an assumed volume for each oxide, which the added thickness mostly repeats.", "note": "This is one small glass. Its step scatters from glass to glass by 0.6 to 1.2 V, depending on the layer, so only the mean of many is a prediction. A state's shares are as our DFT code divides it among the atoms, and another division would give other shares.", "caution": "Some of these results are doubtful; see the notes after them.", "zero_of_the_shifts": "The blank only adds HfO₂ to HfO₂, which should shift nothing, yet its vacuum step lies 0.26 ± 0.05 V from that of the stack with no layer, for an unknown cause. So the zero of these shifts is unsure by about that much, and those from the blank were mostly more negative than the measured ones. This layer's mean shift is negative from the blank and positive from the stack with no layer, so the calculation doesn't show which way it moves a threshold.", "threshold_shift_of_all_cells_V": {"mean": -0.26, "standard_error": 0.074, "cells": 127, "mean_from_the_stack_with_no_layer": 0.009}, "r2SCAN": {"vacuum_step_hafnia_less_silica_eV": -2.058, "slab_gap_eV": 3.567, "highest_filled_state_shares": {"O": 0.94, "Si": 0.04, "Hf": 0.0, "Ta": 0.0, "Pr": 0.01}, "lowest_empty_state_shares": {"O": 0.38, "Si": 0.0, "Hf": 0.1, "Ta": 0.52, "Pr": 0.0}, "threshold_shift_V": 1.324, "largest_force_left_eV_per_angstrom": 0.116, "dopants": {"Pr": {"effective_coordination_number": 5.48, "oxygen_bond_angstrom": 2.382, "share_of_its_oxygens_on_Si": 0.55, "share_of_its_oxygens_on_Hf": 0.36}, "Ta": {"effective_coordination_number": 5.02, "oxygen_bond_angstrom": 1.943, "share_of_its_oxygens_on_Si": 0.07, "share_of_its_oxygens_on_Hf": 0.75}}, "Si_O_Si_bridges": 45, "oxygens_on_one_Si": 6, "O_O_bonds": 0}, "structure_from_the_learned_potentials": {"cell_angstrom": [10.5, 10.5, 30.0], "elements": "O O Si O O O O O O O Si O O O Si Si O O Si Si O O Si Si O O Si O Si Si O Si Si Si Si Si O Si Si O Si O Si O O O O O Si O O O O O O Si O O O O O O O Si O O Si O O O O O O Hf Hf Hf O O O Hf O O O O O Hf O O O Hf Hf Hf O O O Hf O O O O O Hf O O O O O O O Hf O O O O Hf O Hf O O Hf Hf O O O Hf O O O O O Hf O Hf Hf Hf Hf O Hf O O O Hf O Hf O Ta Ta Pr Ta O Ta Pr O O O O O Ta O O O O O O O Ta O O O O", "tags": "10100010110100101111011010000011100011111111101011110000100000100001011122112221211122111112122221211212212122121111121221112222222111121112222111111111111111111111111111", "positions_angstrom": [[8.468, 8.83, 10.133], [10.096, 2.97, 6.219], [1.152, 9.69, 11.464], [10.276, 7.886, 8.342], [8.275, 9.634, 7.699], [0.673, 5.413, 7.461], [8.177, 4.548, 10.653], [6.567, 9.819, 5.554], [1.123, 6.313, 9.901], [1.049, 0.512, 12.42], [7.968, 6.648, 6.568], [6.273, 6.012, 13.237], [10.433, 0.871, 7.763], [6.603, 4.826, 8.56], [6.411, 7.159, 12.154], [10.237, 1.318, 6.209], [5.24, 3.221, 13.286], [10.431, 1.419, 14.805], [7.88, 1.45, 11.775], [2.252, 5.545, 10.775], [8.426, 7.992, 5.712], [3.733, 2.25, 11.292], [5.247, 2.698, 11.766], [3.906, 7.888, 8.118], [3.498, 6.517, 11.038], [9.047, 0.356, 5.584], [1.273, 0.52, 8.594], [5.052, 3.951, 6.738], [8.095, 9.594, 6.086], [8.754, 8.41, 8.651], [5.647, 3.975, 10.841], [3.838, 8.095, 11.119], [3.141, 2.699, 9.84], [2.573, 0.771, 6.055], [4.541, 2.48, 7.189], [5.128, 10.182, 6.219], [2.571, 8.942, 11.713], [1.158, 1.417, 13.746], [8.775, 8.985, 11.703], [7.834, 7.927, 12.461], [6.693, 4.991, 10.161], [5.16, 8.234, 12.046], [0.464, 4.189, 12.629], [2.721, 4.253, 9.926], [9.884, 4.784, 13.609], [2.347, 10.496, 7.49], [6.263, 1.459, 11.51], [4.578, 6.407, 7.969], [9.248, 3.414, 10.183], [0.006, 3.603, 11.179], [6.472, 6.509, 10.643], [8.624, 1.931, 10.379], [7.896, 7.128, 8.137], [5.435, 1.147, 6.901], [3.135, 2.264, 6.393], [9.962, 4.317, 7.181], [8.376, 10.465, 12.151], [4.354, 2.448, 8.796], [2.32, 7.533, 7.879], [6.473, 6.124, 6.211], [8.878, 5.3, 6.458], [1.109, 0.936, 5.374], [4.092, 8.561, 9.581], [0.96, 6.769, 8.354], [9.624, 3.639, 8.628], [4.681, 8.892, 7.104], [5.628, 5.337, 7.362], [1.864, 1.858, 9.32], [3.78, 10.468, 5.295], [10.381, 8.766, 11.897], [1.377, 2.996, 13.362], [1.012, 10.036, 9.866], [5.806, 5.645, 22.694], [7.06, 2.143, 24.276], [6.42, 5.624, 17.092], [0.616, 2.016, 20.437], [8.529, 5.647, 22.881], [5.806, 2.144, 22.694], [5.768, 0.394, 24.651], [3.315, 7.262, 19.391], [5.767, 7.4, 24.65], [7.282, 9.291, 19.046], [8.167, 5.344, 16.155], [8.249, 2.448, 12.949], [0.514, 3.896, 24.642], [9.645, 7.395, 23.169], [1.51, 8.389, 18.657], [9.859, 7.35, 21.001], [7.332, 6.007, 18.805], [3.55, 0.605, 19.122], [6.097, 1.886, 17.078], [7.062, 9.142, 24.276], [4.715, 0.534, 20.946], [3.281, 2.146, 22.89], [5.809, 9.14, 22.692], [9.643, 3.895, 23.168], [0.514, 0.395, 24.643], [4.945, 0.228, 17.507], [8.53, 9.144, 22.882], [7.223, 3.914, 20.713], [7.154, 7.454, 20.816], [4.393, 7.398, 23.18], [9.338, 7.625, 17.338], [8.21, 7.393, 24.699], [2.955, 3.895, 24.702], [4.674, 7.273, 20.995], [5.767, 3.898, 24.651], [3.378, 6.09, 14.622], [8.208, 3.895, 24.694], [1.805, 9.144, 24.276], [9.909, 1.543, 18.774], [0.513, 7.395, 24.643], [4.173, 9.115, 19.373], [5.891, 3.82, 16.538], [6.163, 5.595, 20.587], [4.739, 1.714, 15.555], [9.985, 5.489, 16.925], [0.556, 5.639, 22.686], [10.293, 10.203, 16.779], [1.807, 5.643, 24.274], [7.062, 5.645, 24.275], [1.916, 7.428, 20.899], [1.873, 0.228, 20.354], [8.036, 1.677, 16.362], [9.644, 0.396, 23.17], [3.278, 9.148, 22.89], [2.954, 0.396, 24.705], [3.279, 5.647, 22.888], [0.553, 2.143, 22.688], [8.21, 0.394, 24.697], [4.394, 0.396, 23.181], [9.854, 0.466, 21.079], [8.614, 7.505, 19.303], [0.778, 9.087, 20.588], [5.864, 9.113, 20.595], [4.395, 3.898, 23.179], [10.014, 5.793, 18.936], [6.096, 2.305, 20.622], [7.232, 1.646, 18.878], [0.555, 9.14, 22.688], [8.526, 2.144, 22.882], [1.807, 2.145, 24.274], [2.953, 7.395, 24.703], [0.628, 5.707, 20.595], [4.642, 3.897, 20.989], [0.624, 8.499, 16.989], [8.436, 0.297, 19.592], [7.622, 4.339, 13.914], [9.859, 1.628, 16.609], [9.715, 9.294, 19.312], [3.593, 0.21, 15.943], [3.539, 3.748, 14.675], [2.303, 5.316, 19.54], [3.369, 7.036, 17.417], [4.872, 5.497, 18.898], [2.368, 2.57, 19.603], [2.445, 0.627, 17.44], [3.539, 3.967, 18.881], [3.152, 3.92, 17.142], [2.181, 8.926, 15.883], [1.683, 5.205, 12.246], [10.388, 3.451, 16.796], [10.399, 3.836, 20.955], [5.62, 7.035, 16.066], [7.254, 0.398, 21.054], [3.799, 7.504, 15.682], [2.506, 1.099, 14.576], [0.821, 6.712, 16.189], [4.843, 2.403, 18.847], [4.481, 9.269, 15.116]]}, "structure_after_r2SCAN": {"cell_angstrom": [10.5, 10.5, 30.0], "elements": "O O Si O O O O O O O Si O O O Si Si O O Si Si O O Si Si O O Si O Si Si O Si Si Si Si Si O Si Si O Si O Si O O O O O Si O O O O O O Si O O O O O O O Si O O Si O O O O O O Hf Hf Hf O O O Hf O O O O O Hf O O O Hf Hf Hf O O O Hf O O O O O Hf O O O O O O O Hf O O O O Hf O Hf O O Hf Hf O O O Hf O O O O O Hf O Hf Hf Hf Hf O Hf O O O Hf O Hf O Ta Ta Pr Ta O Ta Pr O O O O O Ta O O O O O O O Ta O O O O", "tags": "10100010110100101111011010000011100011111111101011110000100000100001011122112221211122111112122221211212212122121111121221112222222111121112222111111111111111111111111111", "positions_angstrom": [[8.433, 8.81, 10.128], [10.096, 2.97, 6.219], [1.122, 9.608, 11.356], [10.276, 7.886, 8.342], [8.275, 9.634, 7.699], [0.673, 5.413, 7.461], [8.186, 4.548, 10.673], [6.567, 9.819, 5.554], [1.115, 6.291, 9.905], [1.017, 0.498, 12.181], [7.968, 6.648, 6.568], [6.152, 6.08, 13.217], [10.433, 0.871, 7.763], [6.603, 4.826, 8.56], [6.364, 7.196, 12.13], [10.237, 1.318, 6.209], [5.424, 3.086, 13.252], [10.35, 1.016, 14.559], [7.916, 1.389, 11.698], [2.205, 5.52, 10.826], [8.426, 7.992, 5.712], [3.783, 2.219, 11.307], [5.322, 2.629, 11.714], [3.906, 7.888, 8.118], [3.456, 6.496, 11.094], [9.047, 0.356, 5.584], [1.273, 0.52, 8.594], [5.052, 3.951, 6.738], [8.095, 9.594, 6.086], [8.754, 8.41, 8.651], [5.694, 3.962, 10.858], [3.812, 8.076, 11.104], [3.152, 2.675, 9.863], [2.573, 0.771, 6.055], [4.541, 2.48, 7.189], [5.128, 10.182, 6.219], [2.54, 8.908, 11.688], [1.127, 1.196, 13.611], [8.773, 8.935, 11.687], [7.825, 7.89, 12.455], [6.7, 5.0, 10.149], [5.154, 8.291, 11.974], [0.499, 4.073, 12.757], [2.701, 4.216, 10.005], [9.999, 4.563, 13.924], [2.347, 10.496, 7.49], [6.31, 1.395, 11.378], [4.578, 6.407, 7.969], [9.263, 3.398, 10.191], [-0.074, 3.572, 11.31], [6.469, 6.509, 10.633], [8.658, 1.903, 10.316], [7.896, 7.128, 8.137], [5.435, 1.147, 6.901], [3.135, 2.264, 6.393], [9.962, 4.317, 7.181], [8.404, 10.42, 12.125], [4.354, 2.448, 8.796], [2.32, 7.533, 7.879], [6.473, 6.124, 6.211], [8.878, 5.3, 6.458], [1.109, 0.936, 5.374], [4.076, 8.545, 9.578], [0.96, 6.769, 8.354], [9.624, 3.639, 8.628], [4.681, 8.892, 7.104], [5.628, 5.337, 7.362], [1.869, 1.821, 9.376], [3.78, 10.468, 5.295], [10.376, 8.682, 11.856], [1.407, 2.812, 13.391], [0.992, 9.939, 9.771], [5.766, 4.912, 22.4], [7.021, 1.41, 23.981], [6.292, 4.937, 16.913], [0.554, 1.297, 20.158], [8.489, 4.915, 22.587], [5.767, 1.411, 22.399], [5.729, -0.338, 24.356], [3.228, 6.567, 19.142], [5.727, 6.667, 24.356], [7.235, 8.57, 18.74], [7.982, 4.769, 15.851], [8.28, 2.385, 12.866], [0.474, 3.163, 24.348], [9.605, 6.663, 22.874], [1.492, 7.77, 18.403], [9.774, 6.633, 20.683], [7.342, 5.199, 18.558], [3.48, -0.116, 18.846], [6.026, 1.198, 16.779], [7.023, 8.409, 23.981], [4.677, -0.189, 20.665], [3.241, 1.414, 22.596], [5.769, 8.408, 22.398], [9.604, 3.163, 22.873], [0.475, -0.338, 24.349], [4.853, -0.472, 17.199], [8.491, 8.412, 22.588], [7.162, 3.174, 20.463], [7.111, 6.736, 20.492], [4.353, 6.666, 22.886], [9.243, 6.971, 16.974], [8.171, 6.661, 24.404], [2.916, 3.163, 24.408], [4.63, 6.551, 20.727], [5.728, 3.165, 24.356], [3.422, 5.395, 14.482], [8.168, 3.163, 24.4], [1.766, 8.412, 23.981], [9.844, 0.862, 18.509], [0.474, 6.663, 24.349], [4.153, 8.392, 19.082], [5.72, 3.138, 16.364], [6.134, 4.874, 20.312], [4.806, 0.964, 15.193], [9.919, 4.932, 16.346], [0.517, 4.907, 22.392], [10.24, 9.641, 16.425], [1.767, 4.911, 23.98], [7.022, 4.913, 23.981], [1.821, 6.721, 20.616], [1.813, -0.487, 20.09], [7.958, 1.022, 16.129], [9.604, -0.336, 22.875], [3.239, 8.415, 22.596], [2.915, -0.336, 24.411], [3.24, 4.914, 22.594], [0.514, 1.411, 22.394], [8.17, -0.338, 24.403], [4.355, -0.336, 22.887], [9.798, -0.294, 20.774], [8.585, 6.762, 18.947], [0.699, 8.383, 20.282], [5.831, 8.375, 20.296], [4.355, 3.165, 22.884], [10.062, 5.173, 18.508], [6.054, 1.557, 20.334], [7.162, 0.911, 18.609], [0.516, 8.408, 22.394], [8.487, 1.412, 22.587], [1.768, 1.412, 23.98], [2.913, 6.663, 24.409], [0.528, 4.982, 20.243], [4.595, 3.16, 20.704], [0.52, 7.936, 16.768], [8.378, -0.431, 19.286], [7.581, 4.362, 13.57], [9.771, 1.068, 16.371], [9.692, 8.586, 18.917], [3.529, -0.453, 15.662], [3.622, 3.051, 14.649], [2.296, 4.584, 19.401], [3.167, 6.256, 17.198], [4.833, 4.796, 18.646], [2.32, 1.849, 19.405], [2.394, 0.029, 17.183], [3.5, 3.241, 18.704], [3.036, 3.192, 16.979], [2.17, 8.356, 15.745], [1.589, 5.175, 12.284], [10.257, 2.893, 16.574], [10.316, 3.118, 20.658], [5.508, 6.494, 16.114], [7.224, -0.354, 20.776], [3.718, 6.839, 15.52], [2.447, 0.716, 14.419], [0.792, 6.253, 15.847], [4.787, 1.661, 18.588], [4.373, 8.59, 14.824]]}, "notes_on_the_results": {"known_limit": "Where our DFT code holds a lanthanide's 4f shell in the core, it uses pslibrary's PAW files with an added f projector. That projector was set by agreement with VASP, so a repeat in VASP isn't wholly independent. "}, "run_times": ["melt and quench of 2 cells with the learned potential PET-MAD, 64 runs (170 atoms): 3,091 to 5,997 s each on 4 vCPUs (AMD EPYC, Intel Xeon).", "r²SCAN relaxation in our DFT code, 128 runs (170 atoms): 136 to 836 s each on 16 vCPUs (AMD EPYC, Intel Xeon).", "HSE06 single point in our DFT code, 4 runs (170 atoms): 491 to 578 s each on 16 vCPUs (AMD EPYC)."]}